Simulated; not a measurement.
{"material": "amorphous SiO₂/largely crystalline HfO₂ with an oxide layer of 75% Ba and 25% Dy", "family": "dipole layers between amorphous silica and largely crystalline hafnia", "design": {"dopant": "Ba", "codopant": "Dy", "share": 25}, "added_cations_1e14_per_cm2": {"Ba": 5.44, "Dy": 1.81}, "method": "Learned potentials made this structure. NEP89 quenched the two films, and PET-MAD relaxed them, and then, with every mass set to 25 u, melted the middle of the stack at 5000 K, held it at 3200 K for 4.5 ps, cooled it to 1400 K in 9 ps and then to 100 K, and relaxed it. r²SCAN in our DFT code at 500 eV (PAW, Γ point, dipole correction) then relaxed it for up to 12 steps, towards 0.12 eV/Å. Atoms tagged 0 stayed where the potentials put them, and those tagged 2 moved as one body. The undoped stacks' and crystalline oxides' values were calculated beforehand in our DFT code, with the same PAW files. A threshold shift is the vacuum step of a blank, which is the same stack with a layer of HfO₂, less this stack's. The learned potential is poor for open 4f shells, so it melted Y in place of Dy, and only the DFT relaxation tells the two apart. There Dy is trivalent, with its 4f electrons held in the core, so their levels are left out of the gap.", "check_against_measurements": "This method missed its check: for six elements, differences between mean shifts were 0.32 V off, where 0.25 was allowed and predicting no change gives 0.44. That supports a large change's direction, and not its size. The other quantities are unchecked. No measured shift was compared for Ba. Measured with Dy alone, in other stacks: about −0.25 V from a 1 nm cap, of which an unknown share reached the interface (Van Elshocht et al., Journal of Vacuum Science and Technology B 27, 209, 2009).", "limits": "There is no silicon channel, gate metal or fixed charge, and the layer was put at the interface by hand. The potentials have no explicit long-range electrostatics. PET-MAD's energies favour large dipoles more than r²SCAN's do, so it probably exaggerates differences between layers. The slab's free faces can set its gap. The melt's height is fixed by an assumed volume for each oxide, which the added thickness mostly repeats.", "note": "This is one small glass. Its step scatters from glass to glass by 0.6 to 1.2 V, depending on the layer, so only the mean of many is a prediction. A state's shares are as our DFT code divides it among the atoms, and another division would give other shares.", "caution": "Some of these results are doubtful; see the notes after them.", "zero_of_the_shifts": "The blank only adds HfO₂ to HfO₂, which should shift nothing, yet its vacuum step lies 0.26 ± 0.05 V from that of the stack with no layer, for an unknown cause. So the zero of these shifts is unsure by about that much, and those from the blank were mostly more negative than the measured ones.", "threshold_shift_of_all_cells_V": {"mean": -1.202, "standard_error": 0.08, "cells": 128, "mean_from_the_stack_with_no_layer": -0.937}, "r2SCAN": {"vacuum_step_hafnia_less_silica_eV": 0.382, "slab_gap_eV": 3.793, "highest_filled_state_shares": {"O": 0.95, "Si": 0.0, "Hf": 0.05, "Ba": 0.0, "Dy": 0.0}, "lowest_empty_state_shares": {"O": 0.65, "Si": 0.14, "Hf": 0.11, "Ba": 0.07, "Dy": 0.02}, "threshold_shift_V": -2.287, "largest_force_left_eV_per_angstrom": 0.078, "dopants": {"Ba": {"effective_coordination_number": 5.86, "oxygen_bond_angstrom": 2.727, "share_of_its_oxygens_on_Si": 0.59, "share_of_its_oxygens_on_Hf": 0.5}, "Dy": {"effective_coordination_number": 5.52, "oxygen_bond_angstrom": 2.27, "share_of_its_oxygens_on_Si": 0.67, "share_of_its_oxygens_on_Hf": 0.42}}, "Si_O_Si_bridges": 41, "oxygens_on_one_Si": 14, "O_O_bonds": 0}, "structure_from_the_learned_potentials": {"cell_angstrom": [10.5, 10.5, 30.0], "elements": "O O O O O Si O Si O O O O Si O Si O Si O Si O O O O Si O Si Si Si O Si O O O Si O Si Si O Si Si O O Si O O Si O Si O O O O O O O Si Si O O O O Si O O O O O O Si O O Si O Hf O O O O Hf Hf O O Hf O O Hf O O Hf O Hf O O O O O Hf O Hf O O O O O O O Hf O O O Hf Hf Hf O O Hf O Hf Hf O O O Hf Hf Hf O O O O O O Hf Hf Hf O O Hf O O O O O O Hf O Ba Ba Ba Ba Dy O Ba O Dy Ba O O O O O O", "tags": "00010111010101100110000000010110111000000010110111001100010111111011110112222121121122112121222212112222122121122112121222111122211211121111121211111111111111111", "positions_angstrom": [[1.98, 3.914, 8.149], [7.871, 2.614, 8.267], [5.545, 5.747, 6.771], [5.056, 8.146, 10.628], [4.013, 0.08, 6.191], [1.512, 2.099, 12.021], [6.151, 5.61, 10.244], [2.168, 4.948, 11.21], [9.98, 6.447, 5.389], [1.774, 5.81, 12.501], [4.756, 4.007, 8.538], [8.342, 1.884, 10.797], [0.583, 4.335, 8.878], [7.185, 9.581, 10.07], [4.221, 9.081, 11.686], [0.914, 9.46, 9.128], [7.845, 2.907, 6.652], [2.379, 3.411, 11.634], [2.045, 10.481, 9.76], [8.814, 4.104, 6.13], [8.344, 1.584, 5.816], [6.611, 7.559, 8.448], [1.002, 4.284, 5.735], [5.262, 9.753, 6.807], [1.362, 9.98, 6.614], [8.335, 0.04, 6.339], [10.143, 5.045, 6.229], [8.764, 2.214, 15.216], [5.351, 8.254, 6.183], [8.239, 6.241, 13.826], [9.856, 3.311, 15.665], [2.798, 0.661, 8.442], [8.447, 6.908, 10.558], [9.111, 1.687, 12.27], [8.415, 4.36, 10.21], [9.176, 7.733, 6.027], [5.084, 4.227, 6.969], [10.095, 8.07, 7.324], [2.203, 3.553, 6.561], [0.196, 9.522, 7.68], [6.27, 3.27, 6.401], [4.989, 9.603, 8.394], [7.642, 5.608, 10.891], [9.394, 0.018, 7.594], [9.254, 0.741, 15.765], [4.906, 4.588, 10.111], [2.123, 1.965, 6.256], [3.325, 7.386, 14.337], [8.294, 2.201, 13.6], [7.931, 7.815, 13.47], [6.756, 10.362, 6.678], [8.835, 9.25, 5.41], [3.632, 8.203, 12.933], [5.144, 10.255, 12.258], [10.26, 2.956, 9.051], [2.582, 0.539, 6.843], [6.294, 7.138, 6.9], [3.031, 9.672, 10.727], [7.734, 7.048, 6.22], [4.234, 6.105, 14.544], [9.324, 0.126, 12.479], [0.681, 6.783, 13.206], [7.566, 5.367, 12.54], [3.54, 5.408, 10.493], [1.44, 1.152, 10.668], [10.331, 5.324, 7.832], [5.192, 3.405, 11.141], [0.896, 5.114, 10.227], [8.744, 2.937, 9.605], [7.62, 5.637, 15.197], [3.7, 4.014, 6.152], [6.025, 8.681, 9.436], [7.812, 5.991, 18.47], [1.764, 7.4, 23.083], [5.262, 0.717, 24.611], [0.014, 1.03, 22.785], [5.261, 3.524, 24.549], [2.343, 6.192, 17.304], [8.765, 2.15, 23.078], [1.724, 5.935, 19.191], [3.699, 8.709, 18.368], [1.762, 0.717, 24.606], [4.143, 4.538, 20.768], [4.0, 1.397, 18.181], [5.266, 8.777, 24.557], [5.265, 7.401, 23.088], [2.934, 4.03, 19.315], [1.874, 9.868, 20.273], [3.515, 10.066, 24.183], [1.676, 7.345, 20.968], [0.016, 10.068, 24.181], [1.718, 2.238, 21.006], [3.514, 1.031, 22.791], [8.765, 5.965, 24.608], [5.26, 5.963, 24.611], [7.018, 8.809, 22.606], [10.14, 0.632, 17.712], [0.014, 6.283, 22.789], [5.551, 10.048, 18.598], [4.444, 10.25, 20.308], [1.763, 5.964, 24.604], [3.514, 6.284, 22.788], [1.76, 3.524, 24.544], [7.014, 6.285, 22.796], [1.649, 7.279, 14.483], [3.508, 3.554, 22.594], [0.012, 4.813, 24.173], [6.536, 8.373, 18.796], [0.014, 8.804, 22.603], [9.636, 10.024, 19.209], [2.206, 8.295, 17.164], [3.51, 4.814, 24.175], [5.263, 2.15, 23.082], [8.712, 2.465, 20.91], [6.053, 4.979, 20.383], [7.015, 10.067, 24.187], [5.006, 2.564, 20.877], [1.763, 2.149, 23.075], [5.709, 2.17, 17.188], [1.767, 8.775, 24.552], [8.763, 3.526, 24.547], [0.009, 3.555, 22.59], [2.916, 1.089, 19.852], [6.862, 2.927, 20.162], [0.086, 8.706, 20.352], [6.6, 1.207, 19.073], [7.012, 3.558, 22.596], [7.014, 1.035, 22.797], [8.766, 8.776, 24.56], [9.333, 2.45, 18.318], [4.59, 3.426, 16.162], [7.012, 4.815, 24.18], [10.495, 2.839, 20.015], [3.541, 8.379, 20.493], [8.89, 7.542, 20.859], [8.769, 0.718, 24.608], [7.131, 6.925, 20.045], [1.189, 1.604, 18.626], [0.189, 4.643, 19.291], [3.566, 8.426, 15.586], [5.84, 0.177, 16.683], [3.523, 8.808, 22.601], [0.787, 7.721, 18.658], [8.765, 7.403, 23.088], [3.616, 6.34, 19.821], [0.793, 10.002, 14.163], [2.151, 3.274, 16.679], [5.135, 5.99, 17.198], [5.562, 3.992, 13.761], [8.469, 4.376, 17.185], [10.449, 2.584, 12.18], [5.639, 1.263, 10.072], [7.339, 2.642, 15.908], [8.779, 8.702, 11.532], [6.22, 9.532, 14.506], [9.877, 6.012, 13.781], [6.614, 3.639, 18.26], [0.257, 8.083, 12.383], [2.06, 1.412, 13.327], [5.334, 7.585, 21.042], [1.045, 9.884, 16.805]]}, "structure_after_r2SCAN": {"cell_angstrom": [10.5, 10.5, 30.0], "elements": "O O O O O Si O Si O O O O Si O Si O Si O Si O O O O Si O Si Si Si O Si O O O Si O Si Si O Si Si O O Si O O Si O Si O O O O O O O Si Si O O O O Si O O O O O O Si O O Si O Hf O O O O Hf Hf O O Hf O O Hf O O Hf O Hf O O O O O Hf O Hf O O O O O O O Hf O O O Hf Hf Hf O O Hf O Hf Hf O O O Hf Hf Hf O O O O O O Hf Hf Hf O O Hf O O O O O O Hf O Ba Ba Ba Ba Dy O Ba O Dy Ba O O O O O O", "tags": "00010111010101100110000000010110111000000010110111001100010111111011110112222121121122112121222212112222122121122112121222111122211211121111121211111111111111111", "positions_angstrom": [[1.98, 3.914, 8.149], [7.871, 2.614, 8.267], [5.545, 5.747, 6.771], [5.078, 8.134, 10.618], [4.013, 0.08, 6.191], [1.45, 2.182, 11.966], [6.138, 5.601, 10.191], [2.137, 5.013, 11.138], [9.98, 6.447, 5.389], [1.735, 5.771, 12.488], [4.756, 4.007, 8.538], [8.321, 1.831, 10.694], [0.583, 4.335, 8.878], [7.178, 9.609, 10.025], [4.246, 9.099, 11.648], [0.914, 9.46, 9.128], [7.845, 2.907, 6.652], [2.281, 3.432, 11.381], [2.041, 10.488, 9.753], [8.814, 4.104, 6.13], [8.344, 1.584, 5.816], [6.611, 7.559, 8.448], [1.002, 4.284, 5.735], [5.262, 9.753, 6.807], [1.362, 9.98, 6.614], [8.335, 0.04, 6.339], [10.143, 5.045, 6.229], [8.436, 2.299, 14.998], [5.351, 8.254, 6.183], [8.205, 6.273, 13.736], [9.583, 3.326, 15.422], [2.798, 0.661, 8.442], [8.419, 6.915, 10.459], [9.025, 1.686, 12.186], [8.411, 4.351, 10.2], [9.176, 7.733, 6.027], [5.084, 4.227, 6.969], [10.095, 8.07, 7.324], [2.203, 3.553, 6.561], [0.196, 9.522, 7.68], [6.27, 3.27, 6.401], [4.989, 9.603, 8.394], [7.628, 5.619, 10.831], [9.394, 0.018, 7.594], [8.803, 0.773, 15.48], [4.874, 4.609, 10.095], [2.123, 1.965, 6.256], [3.252, 7.512, 14.226], [8.052, 2.258, 13.359], [7.938, 7.841, 13.349], [6.756, 10.362, 6.678], [8.835, 9.25, 5.41], [3.459, 8.264, 12.783], [5.179, 10.247, 12.238], [10.26, 2.956, 9.051], [2.582, 0.539, 6.843], [6.294, 7.138, 6.9], [3.116, 9.735, 10.649], [7.734, 7.048, 6.22], [4.151, 6.233, 14.409], [9.256, 0.136, 12.452], [0.634, 6.8, 13.113], [7.541, 5.397, 12.466], [3.528, 5.473, 10.459], [1.377, 1.076, 10.726], [10.331, 5.324, 7.832], [5.121, 3.424, 11.125], [0.868, 5.226, 10.163], [8.739, 2.939, 9.586], [7.559, 5.705, 15.092], [3.7, 4.014, 6.152], [6.025, 8.688, 9.422], [7.395, 6.149, 18.232], [1.276, 7.594, 22.722], [4.773, 0.911, 24.25], [-0.475, 1.224, 22.423], [4.772, 3.718, 24.187], [1.922, 6.278, 16.963], [8.276, 2.344, 22.717], [1.236, 6.04, 18.804], [3.271, 8.864, 18.066], [1.273, 0.911, 24.245], [3.632, 4.723, 20.44], [3.592, 1.55, 17.847], [4.777, 8.971, 24.196], [4.776, 7.595, 22.726], [2.382, 4.17, 19.024], [1.407, 10.035, 19.948], [3.026, 10.26, 23.821], [1.182, 7.48, 20.616], [-0.473, 10.262, 23.819], [1.226, 2.388, 20.65], [3.025, 1.226, 22.429], [8.276, 6.159, 24.247], [4.771, 6.158, 24.249], [6.529, 9.003, 22.244], [9.796, 0.692, 17.351], [-0.475, 6.478, 22.427], [5.103, 10.188, 18.304], [3.977, 10.402, 19.989], [1.274, 6.158, 24.243], [3.025, 6.478, 22.427], [1.272, 3.718, 24.182], [6.525, 6.479, 22.434], [1.557, 7.382, 14.372], [3.019, 3.748, 22.232], [-0.477, 5.007, 23.812], [6.118, 8.524, 18.458], [-0.475, 8.998, 22.241], [9.202, 10.111, 18.812], [1.839, 8.371, 16.825], [3.021, 5.008, 23.813], [4.774, 2.344, 22.72], [8.271, 2.677, 20.54], [5.531, 5.143, 20.009], [6.526, 10.261, 23.825], [4.48, 2.745, 20.516], [1.274, 2.343, 22.714], [5.382, 2.304, 16.935], [1.278, 8.969, 24.191], [8.274, 3.72, 24.186], [-0.48, 3.749, 22.229], [2.502, 1.272, 19.53], [6.388, 3.105, 19.881], [-0.347, 8.86, 20.013], [6.121, 1.375, 18.818], [6.523, 3.752, 22.234], [6.525, 1.229, 22.436], [8.277, 8.97, 24.199], [8.912, 2.448, 17.964], [4.287, 3.6, 15.939], [6.523, 5.009, 23.818], [10.048, 2.952, 19.591], [3.043, 8.538, 20.146], [8.438, 7.721, 20.524], [8.28, 0.912, 24.246], [6.678, 7.11, 19.758], [0.802, 1.717, 18.262], [-0.359, 4.737, 18.71], [3.418, 8.575, 15.435], [5.5, 0.327, 16.416], [3.034, 9.002, 22.24], [0.397, 7.872, 18.291], [8.276, 7.597, 22.727], [3.109, 6.489, 19.452], [0.912, 10.067, 13.854], [1.82, 3.343, 16.285], [4.802, 6.096, 17.058], [5.452, 4.119, 13.685], [8.24, 4.522, 17.047], [10.367, 2.589, 12.129], [5.597, 1.277, 10.087], [6.991, 2.748, 15.606], [8.75, 8.706, 11.462], [6.544, 9.816, 14.448], [9.842, 6.032, 13.706], [6.324, 3.782, 17.97], [0.235, 8.051, 12.206], [2.056, 1.688, 13.335], [4.84, 7.747, 20.677], [0.706, 9.966, 16.403]]}, "notes_on_the_results": {"known_limit": "Where our DFT code holds a lanthanide's 4f shell in the core, it uses pslibrary's PAW files with an added f projector. That projector was set by agreement with VASP, so a repeat in VASP isn't wholly independent. "}, "run_times": ["melt and quench of 2 cells with the learned potential PET-MAD, 64 runs (161 atoms): 2,192 to 5,043 s each on 4 vCPUs (AMD EPYC, Intel Xeon).", "r²SCAN relaxation in our DFT code, 128 runs (161 atoms): 113 to 1,314 s each on 16 vCPUs (AMD EPYC, Intel Xeon).", "HSE06 single point in our DFT code, 4 runs (161 atoms): 537 to 1,134 s each on 16 vCPUs (AMD EPYC, Intel Xeon)."]}